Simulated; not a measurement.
{"formula": "Zr2Cu3Ga4", "space_group": "Cmce", "property": "electric field gradients and quadrupole couplings", "method": {"name": "r²SCAN", "program": "dft", "known_error": "In our tests on 74 crystals, 83 quadrupole couplings of various elements lay typically 10% from the measured ones, and within 25% four times in five, though small ones can be far off."}, "notes": ["The gradients are for atoms at rest. Vzz is the tensor's principal value of largest size. A coupling is the size of eQVzz/h, for the isotope's tabulated quadrupole moment Q (Stone, IAEA, INDC(NDS)-0833, 2021). A site's number counts its element's sites in the structure's order."], "caution": "Some of these results are doubtful; see the notes after them.", "structure": {"cell": {"a": 5.372, "b": 14.33, "c": 7.201}, "sites": [["Zr", "8f", 0, 0.1026, 0.3985], ["Cu", "4a", 0, 0, 0], ["Cu", "8e", 0.25, 0.2655, 0.25], ["Ga", "8e", 0.25, 0.4371, 0.25], ["Ga", "8f", 0, 0.1767, 0.0194]], "relaxed_in": "r²SCAN", "starting_structure": "a calculated one from the Alexandria database"}, "values": {"sites": {"Zr": {"Vzz_1e21_V_per_m2": 7.64, "asymmetry": 0.48, "isotope": "91Zr", "quadrupole_coupling_size_MHz": 32.5, "highest_NQR_line_MHz": 9.37}, "Cu1": {"Vzz_1e21_V_per_m2": 1.4, "asymmetry": 0.43, "Vzz_axis": "at 61° to its shortest bond (to Ga)", "isotope": "63Cu", "quadrupole_coupling_size_MHz": 7.43, "highest_NQR_line_MHz": 3.83}, "Cu2": {"Vzz_1e21_V_per_m2": 2.08, "asymmetry": 0.69, "Vzz_axis": "at 90° to its shortest bond (to Ga)", "isotope": "63Cu", "quadrupole_coupling_size_MHz": 11.1, "highest_NQR_line_MHz": 5.97}, "Ga1": {"Vzz_1e21_V_per_m2": 5.59, "asymmetry": 0.54, "isotope": "69Ga", "quadrupole_coupling_size_MHz": 23.1, "highest_NQR_line_MHz": 12.1}, "Ga2": {"Vzz_1e21_V_per_m2": 4.22, "asymmetry": 0.46, "isotope": "69Ga", "quadrupole_coupling_size_MHz": 17.5, "highest_NQR_line_MHz": 9.02}}}, "ground_state": {"method": "r²SCAN", "program": "dft", "energy_above_hull_meV_per_atom": 7, "magnetic_order": "none"}, "notes_on_the_results": {"notes": ["By Löwdin's projections, Cu1's d orbitals hold 9.66 electrons, and dxy + dx²−y² − (dxz + dyz)/2 − dz² is 0.00, with z along the axis of Vzz; Cu2's d orbitals hold 9.68 electrons, and dxy + dx²−y² − (dxz + dyz)/2 − dz² is −0.02, with z along the axis of Vzz. These counts move charge from anions to cations, so they compare only between sites with like neighbours, and to about 0.03 electron. A positive imbalance makes Vzz more positive, but uneven p orbitals, which aren't counted, often outweigh it.", "At Zr, Ga1 and Ga2, a coarser mesh of k-points may change the gradient by up to a quarter, or by 0.04 × 10²¹ V/m² where it is small."]}, "run_times": {"this_property": ["r²SCAN single point with electric field gradients, 2 runs (18 atoms): 24 s (320 k-points) and 33 s (756 k-points) on 16 vCPUs (AMD EPYC).", "r²SCAN single point (18 atoms, 320 k-points): 29 s on 16 vCPUs (AMD EPYC).", "Together these used 23 vCPU-minutes."]}}